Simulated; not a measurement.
{"formula": "Ca2Ni4Sb3As", "space_group": "P-4m2", "property": "Bader charges", "method": {"name": "r²SCAN, with Bader's analysis of the density", "program": "our DFT code", "known_error": "In our tests on over 100 crystals, our DFT code's and VASP's mean charges of an element differed by 0.01 e in the median, and by about 0.3 e at most, in perchlorates, where our DFT code's match a calculation with all the electrons."}, "notes": ["Sites are numbered by element in the order of the structure's list, and are given only where an element's atoms differ by 0.05 e or more.", "A Bader charge is not an oxidation state: in a salt it's usually smaller, and in an alloy it also counts how the atoms share the space.", "Our own script averages the atoms' charges, and gives any maximum of the density on a bond between two like atoms of a non-metal or metalloid to those atoms.", "Electrons between the atoms, as in an electride, count as an atom's unless the density has a maximum there.", "The values leave out spin–orbit coupling."], "structure": {"cell": {"a": 4.342, "c": 10.015}, "sites": [["Ca", "2g", 0, 0.5, 0.2494], ["Ni", "1a", 0, 0, 0], ["Ni", "1b", 0.5, 0.5, 0], ["Ni", "2g", 0, 0.5, 0.6181], ["Sb", "1c", 0.5, 0.5, 0.5], ["Sb", "2g", 0, 0.5, 0.868], ["As", "1d", 0, 0, 0.5]], "relaxed_in": "r²SCAN", "starting_structure": "a calculated one from the Alexandria database"}, "values": {"mean_charges_e": {"Ca": 1.42, "Ni": -0.32, "Sb": -0.35, "As": -0.51}, "charges_of_unlike_sites_e": {"Ni1": -0.28, "Ni2": -0.28, "Ni3": -0.36, "Sb1": -0.1, "Sb2": -0.47}, "mean_basin_volumes_Å3": {"Ca": 13.9, "Ni": 15.6, "Sb": 25.7, "As": 21.4}}, "ground_state": {"method": "r²SCAN", "program": "our DFT code", "energy_above_hull_meV_per_atom": 35, "magnetic_order": "none"}, "run_times": {"this_property": ["Our DFT code, r²SCAN single point with Bader charges (10 atoms, 486 k-points): 93 s on 4 vCPUs (Intel Xeon)."]}}